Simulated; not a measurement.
{"formula": "ZnIn2SnP4", "space_group": "I-42m", "property": "point defect", "of": {"defect": "P vacancy"}, "method": {"name": "DD-RSH-CAM supercell at one k-point, with the atoms held where r²SCAN left them after a search in PBEsol, and corrected for its size", "program": "VASP 6.6.1, with our DFT code for the band gap and the permittivities, and pydefect 0.10.1 for the correction", "known_error": "Seven anion vacancies' levels were 0.2 eV from measured ones on average."}, "caution": "Some of these results are doubtful; see the notes after them.", "values": {"host_band_gap_eV": 1.52, "stable_charges": [1, 0, -1], "transition_levels": [{"charges": "+1/0", "above_valence_band_eV": 0.86, "below_conduction_band_eV": 0.66}, {"charges": "0/-1", "above_valence_band_eV": 0.96, "below_conduction_band_eV": 0.56}]}, "structure": {"cell": {"a": 5.775, "c": 11.587}, "sites": [["Zn", "2a", 0, 0, 0], ["In", "4d", 0, 0.5, 0.25], ["Sn", "2b", 0, 0, 0.5], ["P", "8i", 0.2401, 0.2401, 0.1189]], "relaxed_in": "r²SCAN", "starting_structure": "a calculated one, made by putting other elements into a structure from the Materials Project or the Crystallography Open Database and relaxing it with the learned potential PET-OMat"}, "ground_state": {"method": "r²SCAN", "program": "our DFT code", "energy_above_hull_meV_per_atom": 8, "magnetic_order": "none"}, "notes_on_the_results": {"notes": ["Charges from +3 to −3 were calculated, in a supercell of 48 atoms whose images lie 10.8 Å apart. There, at one mean-value k-point, away from Γ, VASP relaxed 20 defect structures with PBEsol, and then, with r²SCAN, the best at each charge that the defect held. A relaxation stops, often at its first step in the second functional, once it is predicted to gain under 4 meV more in the first or 8 meV in the second, and that gain is counted. One that runs out of steps may have up to 50 meV left. The size correction (after Kumagai and Oba) uses a static permittivity of 12.8.", "VASP then ran DD-RSH-CAM on five of the defect's structures and on the perfect cell, with the atoms held. Those are the states that were stable in r²SCAN or might become so, and the hybrid hasn't tested any other charge. The valence-band top is the perfect cell's highest level, moved by r²SCAN's step from its k-point to the true top, and the gap of 1.5 eV is DD-RSH-CAM's by our DFT code. These values leave out spin–orbit coupling, which narrows the ground state's gap by 0.03 eV. DD-RSH-CAM's share of exact exchange falls from 100% at short range to 10% at long range, which is the inverse of the crystal's electronic permittivity, and is half way between at 0.4 Å.", "As the Fermi level rises through the gap, the defect's charge goes from +1 to 0, then −1. (+1/0) lies 0.86 eV above the valence-band top and 0.66 eV below the conduction-band bottom. (0/−1) lies 0.96 eV above the valence-band top and 0.56 eV below the conduction-band bottom.", "Counting from the valence-band top, the study from r²SCAN's energies, in HSE06's gap of 1.5 eV, has (+1/0) at 0.75 eV; (0/−1) at 0.86 eV. That puts (+1/0) 0.71 eV and (0/−1) 0.60 eV below HSE06's conduction-band bottom.", "At a charge of +1, its nearest Zn (at first 2.40 Å away) moves about 0.5 Å outwards, its nearest Sn (at first 2.53 Å away) moves about 0.4 Å inwards, and its 2 nearest In (at first 2.55 Å away) move by up to 0.3 Å outwards. At a charge of 0, with one unpaired electron and 34% of the atoms' spin on one Sn, its nearest Zn (at first 2.40 Å away) moves about 0.55 Å outwards, its nearest Sn (at first 2.53 Å away) moves about 0.15 Å inwards, and its 2 nearest In (at first 2.55 Å away) move about 0.3 Å inwards. At a charge of −1, its nearest Zn (at first 2.40 Å away) moves about 0.5 Å outwards, its nearest Sn (at first 2.53 Å away) moves about 0.25 Å inwards, and its 2 nearest In (at first 2.55 Å away) move about 0.35 Å inwards.", "The charge 0 is stable by only 0.05 eV, which is within this method's error, so it may not be stable at all.", "The remaining notes are on the crystal's structure and ground state.", "At its size, the gap in r²SCAN is typically 20 to 40% too narrow, by our tests, and can be under half the real one."]}, "run_times": {"this_property": ["Our DFT code, r²SCAN DFPT permittivity and Born charges with their ground state (8 atoms, 147 k-points, 8×8×8 k-mesh for the density and further k-points of its own for the field's response): 76 s on 16 vCPUs (AMD EPYC).", "Our DFT code, RPA@r²SCAN dielectric matrix at one q-point with its ground state (8 atoms, 4 k-points, 806 empty bands, 150 eV screening cutoff): 12 s on 16 vCPUs (AMD EPYC).", "Our DFT code, DD-RSH-CAM single point (8 atoms, 75 k-points): 26 s on 16 vCPUs (AMD EPYC).", "Our DFT code, DD-RSH-CAM's screened stand-in single point with band energies (8 atoms, 75 k-points, bands at 3 k-points): 81 s on 16 vCPUs (AMD EPYC).", "Our DFT code, r²SCAN single point (8 atoms, 75 k-points): 7 s on 4 vCPUs (AMD EPYC).", "Our DFT code, HSE06 single point with band energies (8 atoms, 75 k-points, bands at 3 k-points): 55 s on 16 vCPUs (AMD EPYC).", "Our DFT code, r²SCAN single point with band energies (8 atoms, 5×5×5 k-mesh, bands at 4 k-points): 8 s on 4 vCPUs (AMD EPYC).", "Our DFT code, r²SCAN DFPT Γ-point phonons, permittivity and Born charges with their ground state (8 atoms, 147 k-points, 8×8×8 k-mesh for the density and further k-points of its own for the field's response): 92 s on 16 vCPUs (AMD EPYC).", "pydefect, finite-size charge corrections, 27 runs: 1 to 3 s each on 4 vCPUs, summing to 56 s.", "Its runs, timed or not, include those on the perfect crystal, and the semilocal search for the defect's structures."]}}